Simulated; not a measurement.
{"material": "CuZn(110) on ThO₂(111) (fluorite structure)", "family": "metal films on oxides and halides", "design": {"metal": "CuZn(110)", "substrate": "ThO2(111)"}, "interface": "CuZn(110) on ThO₂(111) (fluorite structure)", "metal_structure": "caesium chloride", "model": "A clean film on a clean face, at 0 K. It is strained to a common cell with at least six of its atoms to a layer, and never to a smaller one or a multiple of that, even where the two lattices match, so it usually meets the face at many different sites. The work of adhesion is the work to part them, or twice the metal's surface energy if that is less. The contact angle follows from it by the Young–Dupré equation.", "method": "r²SCAN+rVV10 with PAW at 450 eV, in the DFT code. The learned potential PET-MAD searched for the face's reconstruction and the film's placing, and DFT relaxed the lowest that it found, with the ceramic's lower half held and the film's outer layers rigid. There is no dipole correction. Each material's crystal and surface energy, and an insulator's band edges, were calculated once beforehand, and aren't among this design's timed runs.", "check_against_measurements": {"summary": "The work of adhesion was compared with published wetting, mostly read at second hand (Harding 1970, Ogino 1973, Li 1992, Gladkikh 2015, and others). Nearly all is of liquid drops, whose works were divided by 0.78, the median ratio of the liquids' measured tensions to the calculated surface energies. On 46 pairs, changes were 0.73 J/m² off, against 0.84 for predicting none, but changes of substrate alone were no better than predicting none, and Fe, Co and Ni on silica came out about 1 J/m² too low. So the least change is supported only for a change of metal. A single contact angle, fitted to all pairs, does better, at 0.60. Pairs that reacted in the laboratory were left out, though some are allowed here, such as Ti on MgO. The angle was not scored, and the height and the barrier are unchecked. Three pairs that were found later, on Y₂O₃ and BaTiO₃, were missed by 0.4 to 0.6 J/m², and leave those figures nearly as they are. Only 16 of the listed crystals were compared, so the rest are unchecked, as are films of Sb, Bi and compounds.", "properties": {"work of adhesion": {"bar": "missed, with an error in a change of 0.73 J/m² where at most 0.45 was allowed, and 73% of signs right where 80% were needed", "least_change_taken_as_resolved": "0.8 J/m²"}}, "failed": {"a work of adhesion's change between two substrates": "an error in a change of 0.68 J/m², against a bar of 0.45 and 0.60 for predicting no change"}}, "warnings": ["The film is perfectly ordered, and none of its elements is let gather at a face. Its contact angle is only formal."], "work_of_adhesion_J_per_m2": 0.75, "work_to_part_J_per_m2": 0.75, "work_to_part_before_sides_relax_J_per_m2": 0.93, "work_to_part_by_PET_MAD_J_per_m2": 0.51, "given_back_as_sides_relax_J_per_m2": {"film": 0.14, "ceramic": 0.04}, "contact_angle_degrees": 122, "metal_surface_energy_J_per_m2": 1.61, "ceramic_surface_energy_mean_of_both_faces_J_per_m2": 1.17, "first_layer_above_highest_ceramic_atom_angstrom": 2.38, "first_layer_to_nearest_ceramic_atom": {"Cu–O": {"least_angstrom": 2.05, "mean_angstrom": 2.89, "film_atoms": 8, "film_atoms_near_the_least": 2, "near_means_within_angstrom": 0.35}, "Cu–Th": {"least_angstrom": 3.36, "mean_angstrom": 3.55, "film_atoms": 8, "film_atoms_near_the_least": 6, "near_means_within_angstrom": 0.35}, "Zn–O": {"least_angstrom": 2.03, "mean_angstrom": 2.87, "film_atoms": 8, "film_atoms_near_the_least": 1, "near_means_within_angstrom": 0.35}, "Zn–Th": {"least_angstrom": 3.41, "mean_angstrom": 3.57, "film_atoms": 8, "film_atoms_near_the_least": 7, "near_means_within_angstrom": 0.35}}, "in_the_top_angstrom_of_a_cell_of_the_bare_face": "1 O and 1 Th", "area_angstrom2": 94.6, "film_principal_strains": [0.0512, -0.0582], "angle_as_laid_between_film_shortest_in_plane_bond_and_face_shortest_repeat_degrees": 4.7, "k_mesh": [4, 2, 1], "electron_barrier_with_HSE06_edges_eV": 2.75, "ceramic_HSE06_gap_on_its_mesh_eV": 6.26, "barrier_range_over_the_middle_atoms_eV": 0.18, "barrier_definition": "The bulk's HSE06 conduction edge, lined up on the electrostatic potential at the slab's middle atoms, less the slab's r²SCAN+rVV10 Fermi level. The range is the span of those atoms' line-ups. That span is between single sites of a thin, relaxed slab, and isn't the mean's error. In 173 test designs the innermost atoms alone moved the mean by at most about 0.25 eV.", "bulk_HSE06_and_r2SCAN_edges_seconds_on_16_CPUs": 8, "crystals": ["CuZn is indexed in Pm-3m, with a = 2.906 Å, as DFT relaxed it. It started from the Crystallography Open Database's entry 9008814, which PET-MAD relaxed first."], "structure_relaxed_by_PET_MAD": {"cell_angstrom": [[5.926, 3.421, 0.0], [-3.951, 13.685, 0.0], [0.0, 0.0, 27.69]], "elements": ["O", "O", "O", "O", "O", "O", "O", "Th", "Th", "Th", "Th", "Th", "Th", "Th", "O", "O", "O", "O", "O", "O", "O", "O", "O", "O", "O", "O", "O", "O", "Th", "Th", "Th", "Th", "Th", "Th", "Th", "O", "O", "O", "O", "O", "O", "O", "O", "O", "O", "O", "O", "O", "O", "Th", "Th", "Th", "Th", "Th", "Th", "Th", "O", "O", "O", "O", "O", "O", "O", "Zn", "Zn", "Zn", "Zn", "Zn", "Zn", "Zn", "Zn", "Cu", "Cu", "Cu", "Cu", "Cu", "Cu", "Cu", "Cu", "Zn", "Zn", "Zn", "Zn", "Zn", "Zn", "Zn", "Zn", "Cu", "Cu", "Cu", "Cu", "Cu", "Cu", "Cu", "Cu", "Zn", "Zn", "Zn", "Zn", "Zn", "Zn", "Zn", "Zn", "Cu", "Cu", "Cu", "Cu", "Cu", "Cu", "Cu", "Cu", "Zn", "Zn", "Zn", "Zn", "Zn", "Zn", "Zn", "Zn", "Cu", "Cu", "Cu", "Cu", "Cu", "Cu", "Cu", "Cu"], "positions_angstrom": [[1.974, 12.545, 5.5], [-1.977, 12.545, 5.5], [3.949, 9.124, 5.5], [-0.001, 9.124, 5.5], [3.949, 2.282, 5.5], [-0.001, 2.282, 5.5], [1.974, 5.703, 5.5], [-0.002, 11.405, 6.263], [1.973, 14.827, 6.263], [1.973, 7.984, 6.263], [-1.977, 7.984, 6.263], [1.973, 1.142, 6.263], [3.948, 4.563, 6.263], [-0.002, 4.563, 6.263], [-1.977, 10.264, 7.082], [-0.001, 13.685, 7.082], [-0.001, 6.842, 7.082], [1.974, 10.264, 7.082], [5.924, 3.421, 7.082], [1.974, 3.421, 7.082], [3.949, 6.842, 7.082], [-0.0, 11.404, 8.637], [1.975, 14.825, 8.637], [1.975, 7.982, 8.637], [-1.975, 7.982, 8.637], [-1.975, 14.825, 8.637], [3.95, 4.561, 8.637], [-0.0, 4.561, 8.637], [-1.975, 10.264, 9.46], [0.0, 13.685, 9.46], [0.0, 6.842, 9.46], [1.975, 10.264, 9.46], [0.0, 0.0, 9.46], [1.975, 3.421, 9.46], [3.95, 6.842, 9.46], [1.977, 12.531, 10.277], [-1.964, 12.558, 10.278], [3.959, 9.134, 10.27], [-0.025, 9.118, 10.293], [-0.021, 15.979, 10.285], [-0.011, 2.269, 10.29], [1.985, 5.704, 10.275], [-2.012, 10.295, 11.832], [0.03, 13.695, 11.821], [0.054, 6.821, 11.839], [1.948, 10.229, 11.818], [-0.0, -0.034, 11.824], [1.918, 3.462, 11.828], [3.932, 6.859, 11.826], [1.974, 12.527, 12.677], [-1.954, 12.569, 12.679], [3.947, 9.131, 12.662], [-0.024, 9.13, 12.693], [3.928, 2.304, 12.67], [-0.012, 2.267, 12.684], [1.978, 5.701, 12.686], [-0.014, 11.397, 13.306], [1.954, 14.826, 13.444], [2.0, 8.001, 13.451], [-1.983, 7.968, 13.227], [1.977, 1.156, 13.264], [3.938, 4.564, 13.273], [-0.058, 4.548, 13.459], [6.832, 9.714, 16.001], [6.332, 5.409, 15.998], [4.624, 14.394, 15.844], [4.103, 10.099, 15.924], [9.588, 9.311, 15.87], [5.068, 18.685, 15.881], [1.895, 14.854, 15.475], [7.337, 13.986, 15.889], [8.37, 11.632, 15.488], [7.983, 7.352, 15.949], [6.217, 16.369, 15.97], [5.686, 12.08, 16.02], [5.324, 7.776, 15.484], [4.721, 3.483, 15.928], [3.506, 16.713, 15.994], [2.969, 12.509, 15.968], [7.115, 11.608, 17.978], [6.464, 7.377, 17.938], [4.827, 16.327, 18.062], [4.295, 12.068, 18.061], [3.827, 7.807, 17.74], [9.25, 6.898, 18.041], [2.083, 16.781, 18.036], [7.523, 15.884, 18.054], [8.18, 9.226, 18.074], [7.664, 4.967, 18.059], [5.919, 13.951, 18.026], [5.427, 9.716, 18.081], [4.887, 5.402, 18.082], [6.478, 18.223, 17.97], [3.148, 14.421, 17.947], [2.724, 10.114, 18.067], [6.859, 9.908, 20.135], [6.365, 5.631, 20.135], [4.637, 14.612, 20.135], [4.143, 10.335, 20.135], [9.575, 9.48, 20.135], [5.131, 18.888, 20.135], [1.921, 15.04, 20.135], [7.353, 14.184, 20.135], [8.464, 11.832, 20.135], [7.97, 7.556, 20.135], [6.242, 16.536, 20.135], [5.748, 12.26, 20.135], [5.254, 7.983, 20.135], [4.761, 3.707, 20.135], [3.526, 16.964, 20.135], [3.032, 12.687, 20.135], [7.106, 12.046, 22.19], [6.612, 7.769, 22.19], [4.884, 16.75, 22.19], [4.39, 12.474, 22.19], [3.896, 8.197, 22.19], [9.328, 7.342, 22.19], [2.168, 17.178, 22.19], [7.6, 16.322, 22.19], [8.217, 9.694, 22.19], [7.724, 5.417, 22.19], [5.995, 14.398, 22.19], [5.501, 10.122, 22.19], [5.008, 5.845, 22.19], [6.489, 18.675, 22.19], [3.279, 14.826, 22.19], [2.785, 10.549, 22.19]]}, "structure_relaxed_by_DFT": {"cell_angstrom": [[5.926, 3.421, 0.0], [-3.951, 13.685, 0.0], [0.0, 0.0, 27.69]], "elements": ["O", "O", "O", "O", "O", "O", "O", "Th", "Th", "Th", "Th", "Th", "Th", "Th", "O", "O", "O", "O", "O", "O", "O", "O", "O", "O", "O", "O", "O", "O", "Th", "Th", "Th", "Th", "Th", "Th", "Th", "O", "O", "O", "O", "O", "O", "O", "O", "O", "O", "O", "O", "O", "O", "Th", "Th", "Th", "Th", "Th", "Th", "Th", "O", "O", "O", "O", "O", "O", "O", "Zn", "Zn", "Zn", "Zn", "Zn", "Zn", "Zn", "Zn", "Cu", "Cu", "Cu", "Cu", "Cu", "Cu", "Cu", "Cu", "Zn", "Zn", "Zn", "Zn", "Zn", "Zn", "Zn", "Zn", "Cu", "Cu", "Cu", "Cu", "Cu", "Cu", "Cu", "Cu", "Zn", "Zn", "Zn", "Zn", "Zn", "Zn", "Zn", "Zn", "Cu", "Cu", "Cu", "Cu", "Cu", "Cu", "Cu", "Cu", "Zn", "Zn", "Zn", "Zn", "Zn", "Zn", "Zn", "Zn", "Cu", "Cu", "Cu", "Cu", "Cu", "Cu", "Cu", "Cu"], "positions_angstrom": [[1.974, 12.545, 5.5], [-1.977, 12.545, 5.5], [3.949, 9.124, 5.5], [-0.001, 9.124, 5.5], [3.949, 2.282, 5.5], [-0.001, 2.282, 5.5], [1.974, 5.703, 5.5], [-0.002, 11.405, 6.263], [1.973, 14.827, 6.263], [1.973, 7.984, 6.263], [-1.977, 7.984, 6.263], [1.973, 1.142, 6.263], [3.948, 4.563, 6.263], [-0.002, 4.563, 6.263], [-1.977, 10.264, 7.082], [-0.001, 13.685, 7.082], [-0.001, 6.842, 7.082], [1.974, 10.264, 7.082], [5.924, 3.421, 7.082], [1.974, 3.421, 7.082], [3.949, 6.842, 7.082], [-0.0, 11.404, 8.637], [1.975, 14.825, 8.637], [1.975, 7.982, 8.637], [-1.975, 7.982, 8.637], [-1.975, 14.825, 8.637], [3.95, 4.561, 8.637], [-0.0, 4.561, 8.637], [-1.975, 10.264, 9.46], [0.0, 13.685, 9.46], [0.0, 6.842, 9.46], [1.975, 10.264, 9.46], [0.0, 0.0, 9.46], [1.975, 3.421, 9.46], [3.95, 6.842, 9.46], [1.977, 12.53, 10.281], [-1.964, 12.556, 10.281], [3.959, 9.138, 10.272], [-0.02, 9.116, 10.294], [-0.014, 15.977, 10.283], [-0.006, 2.27, 10.289], [1.986, 5.702, 10.278], [-2.009, 10.295, 11.855], [0.028, 13.696, 11.848], [0.049, 6.818, 11.868], [1.952, 10.23, 11.845], [0.007, -0.028, 11.855], [1.93, 3.454, 11.855], [3.938, 6.871, 11.845], [1.972, 12.52, 12.663], [-1.952, 12.568, 12.668], [3.95, 9.14, 12.646], [-0.029, 9.128, 12.677], [3.932, 2.302, 12.652], [-0.007, 2.264, 12.666], [1.99, 5.701, 12.668], [-0.015, 11.396, 13.363], [1.956, 14.822, 13.476], [2.003, 8.005, 13.483], [-1.979, 7.976, 13.278], [1.996, 1.161, 13.338], [3.941, 4.579, 13.312], [-0.048, 4.541, 13.502], [6.84, 9.674, 16.029], [6.317, 5.367, 16.036], [4.643, 14.374, 15.861], [4.1, 10.069, 15.955], [9.58, 9.236, 15.864], [5.048, 18.646, 15.873], [1.904, 14.812, 15.503], [7.332, 13.959, 15.924], [8.36, 11.599, 15.48], [7.982, 7.317, 16.003], [6.228, 16.332, 16.009], [5.68, 12.043, 16.055], [5.328, 7.739, 15.482], [4.721, 3.434, 15.986], [3.508, 16.677, 16.061], [2.983, 12.468, 16.004], [7.137, 11.566, 17.968], [6.453, 7.335, 17.945], [4.835, 16.279, 18.074], [4.3, 12.028, 18.074], [3.835, 7.776, 17.685], [9.253, 6.846, 18.058], [2.085, 16.743, 18.058], [7.526, 15.844, 18.064], [8.184, 9.182, 18.084], [7.672, 4.926, 18.064], [5.922, 13.904, 18.038], [5.433, 9.686, 18.088], [4.87, 5.361, 18.09], [6.478, 18.189, 17.94], [3.147, 14.384, 17.926], [2.727, 10.082, 18.078], [6.873, 9.925, 20.125], [6.379, 5.648, 20.125], [4.651, 14.629, 20.125], [4.157, 10.353, 20.125], [9.589, 9.497, 20.125], [5.144, 18.906, 20.125], [1.935, 15.057, 20.125], [7.367, 14.202, 20.125], [8.478, 11.849, 20.125], [7.984, 7.573, 20.125], [6.256, 16.554, 20.125], [5.762, 12.277, 20.125], [5.268, 8.001, 20.125], [4.774, 3.724, 20.125], [3.54, 16.981, 20.125], [3.046, 12.705, 20.125], [7.12, 12.063, 22.18], [6.626, 7.787, 22.18], [4.898, 16.768, 22.18], [4.404, 12.491, 22.18], [3.91, 8.214, 22.18], [9.342, 7.359, 22.18], [2.182, 17.195, 22.18], [7.614, 16.34, 22.18], [8.231, 9.711, 22.18], [7.737, 5.435, 22.18], [6.009, 14.415, 22.18], [5.515, 10.139, 22.18], [5.021, 5.862, 22.18], [6.502, 18.692, 22.18], [3.293, 14.843, 22.18], [2.799, 10.566, 22.18]]}, "run_times": ["search of a film's placings with PET-MAD (127 atoms): 139 s on 16 vCPUs (AMD EPYC).", "r²SCAN+rVV10 relaxation of a slab, 5 runs (63 to 127 atoms): 41 to 526 s each on 16 vCPUs (AMD EPYC, Intel Xeon).", "r²SCAN+rVV10 levels of a slab (127 atoms): 120 s on 16 vCPUs (Intel Xeon)."]}